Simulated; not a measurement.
{"property": "hyperfine couplings of a paramagnetic defect, as ESR and ENDOR would see them", "host": "wurtzite GaN", "formula": "GaN", "defect": "Be on a site of Ga next to Mn on a site of Ga", "symbol": "Be_Ga–Mn_Ga", "charge": -1, "spin_S": "2", "method": "Every coupling is calculated by DFT, and not measured, in the plane-wave PAW program VASP 6.6.1 (a patched build), with the tensors as in Szász, Hornos, Marsman and Gali (Phys. Rev. B 88, 075202). Each is under its method's name: the screened hybrid HSE06; DD-PBE0, an unscreened hybrid with a share of 1/ε∞ = 0.184 of exact exchange (with ε∞ from r²SCAN in our DFT code); the meta-GGA r²SCAN; or the GGA PBEsol. With less exact exchange a trapped carrier tends to spread further. The cell has 156 sites, on r²SCAN's lattice from our DFT code, with the Γ point alone, a cutoff of 405 eV and the PAW files Be_sv, Ga_d_GW, Mn_pv and N. The starting structure and the spin came from an earlier search over sites, shapes and spins, in r²SCAN and HSE06 in our DFT code. HSE06 relaxed it at that spin, aiming at forces under 0.05 eV/Å. Each method was then made self-consistent at that one structure and spin, from HSE06's orbitals. To show the one k-point's error, which is probably smaller in the hybrids, PBEsol was also run on a 2×2×2 Monkhorst–Pack mesh. The contact term includes VASP's perturbative term for the core's polarisation at Mn and N, which VASP finds with a GGA's potential in every method. It leaves out the frozen core's polarisation at Ga. No zero-field splitting is given, since this method can't give one for spins on heavier atoms or on separate anions. The calculation is scalar-relativistic, with no spin–orbit coupling, and so has no g shift and no orbital term. It has no vibrations either. Nuclear spins, moments and abundances are from EasySpin's table, after Stone (IAEA INDC(NDS)-0658 and 0650).", "lab_check": "For transition-metal guests' own nuclei, the method missed its check against 28 measured couplings: HSE06's median error in a coupling's size was 39%, with 8 within 30%. DD-PBE0's was 39%, r²SCAN's 51% and PBEsol's 48%. Even the 16 d³ and d⁵ ions of V to Fe, which have little orbital moment, were all too small in size in HSE06, by 30 to 57%. The 5 d⁷ and d⁸ ions of Co, Ni and Cu, whose orbital term is left out, were all too large, by 15 to 216%. For nuclei other than transition-metal guests' own, the method passed its check against 73 measured couplings of 45 centres: HSE06's median error in a coupling's size was 7%, with 65 within 30%. DD-PBE0's was 7%, r²SCAN's 10% and PBEsol's 19%. HSE06's median error in 16 measured quadrupole couplings' sizes was 8%, and 58 of 71 centres had the point group of their source's model. Signs weren't checked, and many of the measured values were read from abstracts or from others' tables. Another 8 measured centres have no finished calculation.", "known_error": "In tests in HSE06 on a few centres, the largest coupling of the atom with the most spin changed by up to 7% in a cell twice as large (5 centres, in SiC, AlN, Si₃N₄ and HfO₂), by up to 3% with a higher cutoff and finer grids (9 centres), and by under 1% when relaxed further (10). In the first two of those tests, weaker couplings changed by up to 11% and 6%. All of those were at the Γ point. For five more centres in smaller cells of InGaZnO₄, In₂O₃ and ZnO, three of them at a mean-value point, the higher cutoff and finer grids changed none by over 4%. In narrower gaps the spin reaches further, and the errors are larger: for Se⁺ in Si, in PBEsol, 512 sites on a mesh changed the nearest Si's coupling by about 20%, and a weaker one by over a factor of two. Each PAW file was tested on a few small radicals or free ions, against all-electron X2C in PySCF in the same functional, with the coupling's operator by our own code. Each isotope below has VASP's error in a for the worst test with s-like spin, and for the worst with pure p or d spin, whose a comes from polarisation alone, where there was such a test. Those errors are percentages of the all-electron HSE06 value, and a positive one lies on the side away from zero. With p or d spin, much of r²SCAN's and PBEsol's difference from HSE06 in a is this error in the core's treatment, so b and the atoms' spins compare the functionals more fairly. The field gradients weren't tested in that way. Quadrupole couplings of B, Zn, Ga, Ge and In may be somewhat off. Searching 61 defects again, with three times the random moves, found a lower state at 7 of their 183 stable charges (4%).", "definitions": "Couplings are for H = S·A·I, with the state's whole spin S, and include the sign of the isotope's magnetic moment. The isotropic part a is the contact term. The axial part b is half of the dipolar principal value of largest size, so an axial tensor has a + 2b along its axis and a − b across it. At g = 2, 28.0 MHz splits a line by 1 mT. Vzz is the electric field gradient's principal value of largest size, and η is |Vxx − Vyy|/|Vzz|. In the methods other than HSE06, b and Vzz are from the principal values whose axes lie nearest to HSE06's. An atom's spin is the net spin, in electrons, of all the space that is nearer to it than to any other atom, so a vacancy's is shared among its neighbours. The parts by angular momentum are those within its PAW sphere, which misses much of a diffuse orbital and can take in some of a neighbour's. Places are in Å from the defect's middle. They and the axes are in the Cartesian frame of the primitive cell below. A small v is a vacancy.", "notes": ["Spin lies in the d shell of Mn. Except in high-spin d⁵ and octahedral d³, the missing orbital term can change its couplings by up to a factor of three, or even their sign.", "The quadrupole coupling of Be may be somewhat too large, through its PAW file.", "In r²SCAN the a of Be is a little rough. "], "structure_in_HSE06": {"in_words": "One Mn lies on a 4-fold site of Ga, with 4 N at 1.92 to 2.04 Å. One Be lies on a 4-fold site of Ga, with 4 N at 1.82 to 1.83 Å. Those two atoms are 3.13 Å apart.", "atoms_as_element_x_y_z_spin": ["Mn -0.79 -0.46 -1.27 3.85", "Be 0.79 0.46 1.27 0.01", "N 2.27 -0.42 0.67 0.00", "N 0.77 2.18 0.67 0.00", "N 0.76 0.44 3.10 -0.01", "N -0.70 -0.40 0.65 -0.10", "N 0.79 0.46 -1.95 -0.01", "N -0.84 -2.37 -1.97 0.07", "N -2.47 0.46 -1.97 0.07"]}, "spin_on_all_atoms_by_element": {"HSE06": {"Be": 0.01, "Ga": 0.09, "Mn": 3.85, "N": 0.05}, "DD-PBE0": {"Be": 0.01, "Ga": 0.1, "Mn": 3.78, "N": 0.1}, "r²SCAN": {"Be": 0.01, "Ga": 0.11, "Mn": 3.73, "N": 0.14}, "PBEsol": {"Be": 0.02, "Ga": 0.14, "Mn": 3.55, "N": 0.29}, "PBEsol on the mesh": {"Be": 0.02, "Ga": 0.14, "Mn": 3.55, "N": 0.29}}, "isotopes": {"⁵⁵Mn": {"I": "5/2", "γ/2π_MHz/T": 10.529, "Q_barn": 0.33, "natural_abundance_percent": 100.0, "tests_on_radicals": {"with pure d spin": {"all_electron_a_in_HSE06_MHz": -291, "VASP's_error_percent": {"HSE06": -9, "r²SCAN": 13, "PBEsol": 0}}}}, "⁹Be": {"I": "3/2", "γ/2π_MHz/T": -5.983, "Q_barn": 0.0529, "natural_abundance_percent": 100.0, "tests_on_radicals": {"with s-like spin": {"all_electron_a_in_HSE06_MHz": -180, "VASP's_error_percent": {"HSE06": 0, "r²SCAN": -8, "PBEsol": 1}}, "VASP's_error_in_b_in_HSE06_percent": -4}}, "⁶⁹Ga": {"I": "3/2", "γ/2π_MHz/T": 10.248, "Q_barn": 0.171, "natural_abundance_percent": 60.108, "tests_on_radicals": {"with s-like spin": {"all_electron_a_in_HSE06_MHz": 1783, "VASP's_error_percent": {"HSE06": -1, "r²SCAN": -3, "PBEsol": 0}}, "with pure p spin": {"all_electron_a_in_HSE06_MHz": -310, "VASP's_error_percent": {"HSE06": 22, "r²SCAN": 31, "PBEsol": 5}}, "VASP's_error_in_b_in_HSE06_percent": -2}}, "¹⁴N": {"I": "1", "γ/2π_MHz/T": 3.078, "Q_barn": 0.02044, "natural_abundance_percent": 99.632, "tests_on_radicals": {"with s-like spin": {"all_electron_a_in_HSE06_MHz": 127, "VASP's_error_percent": {"HSE06": 2, "r²SCAN": 13, "PBEsol": 5}}, "with pure p spin": {"all_electron_a_in_HSE06_MHz": 26.2, "VASP's_error_percent": {"HSE06": 6, "r²SCAN": 67, "PBEsol": 22}}, "VASP's_error_in_b_in_HSE06_percent": 3}}}, "about_the_shells": "No symmetry was imposed on the runs. The approximate point group has those of the crystal's operations that keep the nearby atoms within 0.07 Å (0.2 Å in a flexible network, if its bonds match), and the main spins and their couplings within 15%, in HSE06 or on a mesh if one was run. Spins and tensors are averaged over it, since the supercell and its k-point often have less symmetry than the defect. Where they split like nuclei by more than that, the group found is too low. A shell is the nuclei of one element that lie about as far from the defect's middle and whose principal values match within about 5% of the largest, by symmetry or by chance. Its values are their mean, and its place, neighbours and axis are those of one of them. Only the defect's own atoms, those with the most spin and the most strongly coupled are given, and none that lies nearly as close to the defect's image in the next cell. The values are for one frozen structure, whose spin can be gathered on fewer atoms than ESR finds. A real centre that hops or tunnels between like distortions shows their average, and one on another of the host's sites may differ.", "approximate_point_group": "Cs", "shells": [{"nucleus": "⁵⁵Mn", "count": 1, "role": "the defect's own and the one with the most spin in HSE06", "place_Å": "-0.79 -0.46 -1.27", "neighbours": "4 N at 1.92 to 2.04 Å", "spin_on_each_atom": {"HSE06": 3.852, "DD-PBE0": 3.784, "r²SCAN": 3.732, "PBEsol": 3.554, "PBEsol on the mesh": 3.551}, "spin_in_its_sphere_in_HSE06": {"s": 0.026, "p": 0.044, "d": 3.689}, "isotropic_a_MHz": {"HSE06": -97.4, "DD-PBE0": -95.0, "r²SCAN": -69.9, "PBEsol": -83.2, "PBEsol on the mesh": -83.2}, "core's_part_of_a_in_HSE06_MHz": -238, "axial_b_MHz": {"HSE06": -24.8, "DD-PBE0": -24.4, "r²SCAN": -23.8, "PBEsol": -22.6, "PBEsol on the mesh": -22.4}, "principal_values_in_HSE06_MHz": [-147, -96.8, -48.5], "quadrupole_coupling_eQVzz/h_MHz": {"HSE06": 77.1, "DD-PBE0": 74.8, "r²SCAN": 71.6, "PBEsol": 65.3, "PBEsol on the mesh": 64.6}, "η_in_HSE06": 0.73}, {"nucleus": "⁹Be", "count": 1, "role": "the defect's own", "place_Å": "0.79 0.46 1.27", "from_the_nearest_atom_with_the_most_spin_Å": 3.13, "neighbours": "4 N at 1.82 to 1.83 Å", "spin_on_each_atom": {"HSE06": 0.012, "DD-PBE0": 0.013, "r²SCAN": 0.014, "PBEsol": 0.015, "PBEsol on the mesh": 0.016}, "spin_in_its_sphere_in_HSE06": {"s": 0.002, "p": 0.007}, "isotropic_a_MHz": {"HSE06": -0.87, "DD-PBE0": -0.87, "r²SCAN": -0.9, "PBEsol": -0.85, "PBEsol on the mesh": -0.9}, "axial_b_MHz": {"HSE06": -0.35, "DD-PBE0": -0.35, "r²SCAN": -0.35, "PBEsol": -0.35, "PBEsol on the mesh": -0.35}, "principal_values_in_HSE06_MHz": [-1.56, -0.52, -0.52], "axis_of_b_in_HSE06": "0.54 0.31 0.78", "quadrupole_coupling_eQVzz/h_MHz": {"HSE06": 0.11, "DD-PBE0": 0.11, "r²SCAN": 0.1, "PBEsol": 0.11, "PBEsol on the mesh": 0.11}}, {"nucleus": "⁶⁹Ga", "count": 2, "place_Å": "-0.79 -2.27 1.24", "from_the_nearest_atom_with_the_most_spin_Å": 3.1, "neighbours": "4 N at 1.94 to 1.97 Å", "spin_on_each_atom": {"HSE06": 0.008, "DD-PBE0": 0.009, "r²SCAN": 0.01, "PBEsol": 0.012, "PBEsol on the mesh": 0.012}, "spin_in_its_sphere_in_HSE06": {"s": 0.004, "p": 0.006, "d": -0.001}, "isotropic_a_MHz": {"HSE06": 21.5, "DD-PBE0": 22.2, "r²SCAN": 26.1, "PBEsol": 26.7, "PBEsol on the mesh": 26.3}, "axial_b_MHz": {"HSE06": 1.01, "DD-PBE0": 1.06, "r²SCAN": 1.1, "PBEsol": 1.24, "PBEsol on the mesh": 1.23}, "principal_values_in_HSE06_MHz": [23.5, 20.6, 20.4], "axis_of_b_in_HSE06": "0.04 0.86 -0.51", "quadrupole_coupling_eQVzz/h_MHz": {"HSE06": 5.77, "DD-PBE0": 5.72, "r²SCAN": 5.73, "PBEsol": 5.43, "PBEsol on the mesh": 5.38}, "η_in_HSE06": 0.45}, {"nucleus": "⁶⁹Ga", "count": 2, "place_Å": "2.34 -0.47 -1.26", "from_the_nearest_atom_with_the_most_spin_Å": 3.13, "neighbours": "4 N at 1.93 to 1.97 Å", "spin_on_each_atom": {"HSE06": 0.012, "DD-PBE0": 0.013, "r²SCAN": 0.014, "PBEsol": 0.017, "PBEsol on the mesh": 0.017}, "spin_in_its_sphere_in_HSE06": {"s": 0.003, "p": 0.006, "d": 0.002}, "isotropic_a_MHz": {"HSE06": 15.9, "DD-PBE0": 16.7, "r²SCAN": 18.8, "PBEsol": 20.4, "PBEsol on the mesh": 21.9}, "axial_b_MHz": {"HSE06": 1.02, "DD-PBE0": 1.05, "r²SCAN": 1.06, "PBEsol": 1.16, "PBEsol on the mesh": 1.15}, "principal_values_in_HSE06_MHz": [18.0, 15.4, 14.4], "axis_of_b_in_HSE06": "0.83 -0.45 0.33", "quadrupole_coupling_eQVzz/h_MHz": {"HSE06": -9.76, "DD-PBE0": -9.7, "r²SCAN": -9.47, "PBEsol": -9.41, "PBEsol on the mesh": -9.32}, "η_in_HSE06": 0.8}, {"nucleus": "⁶⁹Ga", "count": 2, "place_Å": "-2.43 2.28 -1.34", "from_the_nearest_atom_with_the_most_spin_Å": 3.19, "neighbours": "4 N at 1.93 to 1.95 Å", "spin_on_each_atom": {"HSE06": 0.009, "DD-PBE0": 0.01, "r²SCAN": 0.011, "PBEsol": 0.014, "PBEsol on the mesh": 0.014}, "spin_in_its_sphere_in_HSE06": {"s": 0.002, "p": 0.003, "d": 0.003}, "isotropic_a_MHz": {"HSE06": 10.5, "DD-PBE0": 11.5, "r²SCAN": 12.8, "PBEsol": 15.1, "PBEsol on the mesh": 16.3}, "axial_b_MHz": {"HSE06": 0.75, "DD-PBE0": 0.78, "r²SCAN": 0.76, "PBEsol": 0.86, "PBEsol on the mesh": 0.85}, "principal_values_in_HSE06_MHz": [12.0, 10.3, 9.21], "axis_of_b_in_HSE06": "-0.14 0.95 0.26", "quadrupole_coupling_eQVzz/h_MHz": {"HSE06": -5.96, "DD-PBE0": -5.82, "r²SCAN": -5.68, "PBEsol": -5.28, "PBEsol on the mesh": -5.29}, "η_in_HSE06": 0.41}, {"nucleus": "⁶⁹Ga", "count": 1, "place_Å": "0.75 0.44 -3.90", "from_the_nearest_atom_with_the_most_spin_Å": 3.18, "neighbours": "4 N at 1.95 to 1.96 Å", "spin_on_each_atom": {"HSE06": 0.002, "DD-PBE0": 0.002, "r²SCAN": 0.003, "PBEsol": 0.004, "PBEsol on the mesh": 0.004}, "spin_in_its_sphere_in_HSE06": {"s": 0.002, "p": 0.001, "d": -0.001}, "isotropic_a_MHz": {"HSE06": 9.83, "DD-PBE0": 10.3, "r²SCAN": 12.2, "PBEsol": 12.8, "PBEsol on the mesh": 12.2}, "axial_b_MHz": {"HSE06": 0.72, "DD-PBE0": 0.72, "r²SCAN": 0.7, "PBEsol": 0.75, "PBEsol on the mesh": 0.77}, "principal_values_in_HSE06_MHz": [11.3, 9.39, 8.82], "axis_of_b_in_HSE06": "-0.55 -0.32 0.77", "quadrupole_coupling_eQVzz/h_MHz": {"HSE06": 2.85, "DD-PBE0": 2.98, "r²SCAN": 3.13, "PBEsol": 3.37, "PBEsol on the mesh": 3.48}, "η_in_HSE06": 0.48}, {"nucleus": "⁶⁹Ga", "count": 2, "place_Å": "-2.43 -3.24 -1.34", "from_the_nearest_atom_with_the_most_spin_Å": 3.23, "neighbours": "4 N at 1.92 to 1.96 Å", "spin_on_each_atom": {"HSE06": 0.008, "DD-PBE0": 0.009, "r²SCAN": 0.009, "PBEsol": 0.012, "PBEsol on the mesh": 0.012}, "spin_in_its_sphere_in_HSE06": {"s": 0.002, "p": 0.003, "d": 0.002}, "isotropic_a_MHz": {"HSE06": 9.04, "DD-PBE0": 9.84, "r²SCAN": 11.5, "PBEsol": 13.4, "PBEsol on the mesh": 13.4}, "axial_b_MHz": {"HSE06": 0.66, "DD-PBE0": 0.68, "r²SCAN": 0.67, "PBEsol": 0.72, "PBEsol on the mesh": 0.71}, "principal_values_in_HSE06_MHz": [10.4, 8.85, 7.9], "axis_of_b_in_HSE06": "0.71 0.64 -0.29", "quadrupole_coupling_eQVzz/h_MHz": {"HSE06": -5.93, "DD-PBE0": -5.74, "r²SCAN": -5.55, "PBEsol": -4.98, "PBEsol on the mesh": -5.03}, "η_in_HSE06": 0.6}, {"nucleus": "¹⁴N", "count": 1, "place_Å": "-0.70 -0.40 0.65", "from_the_nearest_atom_with_the_most_spin_Å": 1.92, "neighbours": "1 Be at 1.83 Å, 1 Mn at 1.92 Å and 2 Ga at 1.97 Å", "spin_on_each_atom": {"HSE06": -0.102, "DD-PBE0": -0.077, "r²SCAN": -0.062, "PBEsol": -0.004, "PBEsol on the mesh": -0.005}, "spin_in_its_sphere_in_HSE06": {"s": -0.007, "p": -0.09}, "isotropic_a_MHz": {"HSE06": -3.31, "DD-PBE0": -2.83, "r²SCAN": -2.19, "PBEsol": -1.92, "PBEsol on the mesh": -1.88}, "core's_part_of_a_in_HSE06_MHz": 1.55, "axial_b_MHz": {"HSE06": -2.2, "DD-PBE0": -1.99, "r²SCAN": -1.88, "PBEsol": -1.41, "PBEsol on the mesh": -1.41}, "principal_values_in_HSE06_MHz": [-7.71, -1.24, -0.98], "axis_of_b_in_HSE06": "-0.18 -0.10 0.98", "quadrupole_coupling_eQVzz/h_MHz": {"HSE06": -1.5, "DD-PBE0": -1.47, "r²SCAN": -1.46, "PBEsol": -1.37, "PBEsol on the mesh": -1.37}, "η_in_HSE06": 0.98}], "agreement_between_methods": {"about": "Each is against HSE06. The overlap is 1 − Σ|s − s′|/Σ(|s| + |s′|) over all atoms, and is 1 where their spins are the same. The counts and the mean are over the shells above that have a principal value of 5 MHz or more in HSE06, and the mean is of the changes' sizes, in the principal value whose axis lies nearest to that of HSE06's largest.", "DD-PBE0": {"overlap_of_the_atoms'_spins": 0.98, "shells_with_the_same_sign_of_a": "7 of 7", "same_strongest_shell": true, "mean_change_in_the_largest_principal_value_percent": 6}, "r²SCAN": {"overlap_of_the_atoms'_spins": 0.97, "shells_with_the_same_sign_of_a": "7 of 7", "same_strongest_shell": true, "mean_change_in_the_largest_principal_value_percent": 20}, "PBEsol": {"overlap_of_the_atoms'_spins": 0.93, "shells_with_the_same_sign_of_a": "7 of 7", "same_strongest_shell": true, "mean_change_in_the_largest_principal_value_percent": 30}}, "host_crystal": {"space_group": "P6_3mc", "primitive_cell_Å": ["3.1839 0.0000 0.0000", "-1.5920 2.7574 0.0000", "0.0000 0.0000 5.1846"], "supercell_matrix": [[3, -1, 1], [-2, -3, 2], [1, -2, -2]], "nearest_image_Å": 12.6}, "run_times": ["a rough start in PBEsol or PBEsol+U, an HSE06 relaxation, and the couplings in HSE06 and then in the three other methods, and in PBEsol on a mesh, in VASP (156 atoms): 15,636 s on 32 vCPUs (Intel Xeon)."]}